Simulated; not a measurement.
{"formula": "Pd(NO3)2", "space_group": "P2_1/c", "property": "point defect", "of": {"defect": "interstitial Li"}, "method": {"name": "HSE06 supercell at one k-point, with the atoms held where r²SCAN+rVV10 left them after a search in PBEsol, and corrected for its size", "program": "VASP 6.6.1, with our DFT code for the band gap and the permittivities, and pydefect 0.10.1 for the correction", "known_error": "This sort of defect wasn't checked systematically, but donors' levels deeper than 0.1 eV were 0.3 eV from measured ones on average, and anion vacancies' 0.5 eV."}, "notes": ["Charges from +1 to −1 were calculated, in a supercell of 72 atoms whose images lie 10.1 Å apart. There, at one mean-value k-point, away from Γ, VASP relaxed nine defect structures with PBEsol, and then, with r²SCAN+rVV10, the best at each charge that the defect held. A relaxation stops, often at its first step in the second functional, once it is predicted to gain under 4 meV more in the first or 8 meV in the second, and that gain is counted. One that runs out of steps may have up to 50 meV left. The size correction (after Kumagai and Oba) uses a static permittivity of 3.7 to 6.5 by axis.", "A charge more negative than 0 would be unusual for this defect, and isn't counted.", "Each charge's spin was chosen at a k-point that splits degenerate levels, and in PBEsol unless another came close there, so a higher one may be the true one. Only its likeliest places were calculated, so a lower one may have been missed. Only the nearest neighbours are listed, so longer bonds may be left out.", "In such a compound of Pd, HSE06's gap may be too wide as well as too narrow, and the levels' depths err with it.", "The remaining notes are on the crystal's structure and ground state.", "In our tests on compounds of Rh, Ir, Pd, Pt or Au with oxygen or a halogen, the gap in r²SCAN+rVV10 was typically 30 to 50% narrower than HSE06's, which may itself be too wide."], "caution": "Some of these results are doubtful; see the notes after them.", "structure": {"cell": {"a": 4.61, "b": 5.93, "c": 8.138, "beta": 108.53}, "sites": [["Pd", "2a", 0, 0, 0], ["N", "4e", 0.2939, 0.1848, 0.328], ["O", "4e", 0.031, 0.1935, 0.2099], ["O", "4e", 0.3315, 0.1919, 0.9614], ["O", "4e", 0.5015, 0.0684, 0.3171]], "relaxed_in": "r²SCAN+rVV10", "starting_structure": "a calculated one from the Materials Project"}, "values": {"host_band_gap_eV": 3.54, "stable_charges": [1, 0], "further_charges_may_be_stable": true, "transition_levels": [{"charges": "+1/0", "above_valence_band_eV": 1.57, "below_conduction_band_eV": 1.97}]}, "ground_state": {"method": "r²SCAN+rVV10", "program": "our DFT code", "energy_above_hull_meV_per_atom": 0, "magnetic_order": "none"}, "notes_on_the_results": {"notes": ["VASP then ran HSE06 on three of the defect's structures and on the perfect cell, with the atoms held. Those are the states that were stable in r²SCAN or might become so, and the hybrid hasn't tested any other charge. The valence-band top is the perfect cell's highest level, moved by r²SCAN's step from its k-point to the true top, and the gap of 3.5 eV is HSE06's by our DFT code.", "The study in r²SCAN has these doubts. At a charge of −1, but for the move of the conduction-band bottom to HSE06's, electrons are bound hardly more deeply than in the perfect crystal, if at all, and may lie on the host. So that charge isn't counted. Whether a charge more negative than 0 is stable isn't known, since that turns on an energy that this method can't give. The hybrid ran only on its structures, so a level beside a charge of −1 isn't settled here either.", "As the Fermi level rises through the gap, the defect's charge seems to go from +1 to 0, then −1. (+1/0) lies 1.57 eV above the valence-band top and 1.97 eV below the conduction-band bottom. (0/−1) isn't settled, and came out 2.58 eV above the valence-band top and 0.96 eV below the conduction-band bottom.", "Counting from the valence-band top, the study from r²SCAN+rVV10's energies, in the same gap, has (+1/0) at 1.70 eV; (0/−1) at 2.59 eV. Not all of that study's levels are settled.", "At a charge of +1, it has 3 O at 1.95 to 2.19 Å. At a charge of 0, with one unpaired electron and 81% of the atoms' spin on one Pd, it has 4 O at 1.87 to 2.00 Å. At a charge of −1, with two unpaired electrons and 81% of the atoms' spin on two Pd, it has 4 O at 1.88 to 1.96 Å.", "At a charge of −1 the defect has more electrons than its kind usually holds. The extra electrons may be trapped on the host's atoms beside it, and no run shows whether they would be lower if trapped far away."]}, "run_times": {"this_property": ["Our DFT code, r²SCAN single point (18 atoms, 54 k-points): 7 s on 4 vCPUs (AMD EPYC).", "Our DFT code, r²SCAN single point (18 atoms, 200 k-points): 8 s on 16 vCPUs (AMD EPYC).", "Our DFT code, r²SCAN single point with band energies (18 atoms, 54 k-points, bands at 101 k-points): 7 s on 16 vCPUs (AMD EPYC).", "Our DFT code, r²SCAN single point with band energies, 2 runs (18 atoms): 6 s (54 k-points, bands at 11 k-points) and 11 s (96 k-points, bands at 4 k-points) on 4 vCPUs (AMD EPYC).", "Our DFT code, HSE06 single point with band energies (18 atoms, 54 k-points, bands at 1 k-point): 55 s on 16 vCPUs (AMD EPYC).", "Our DFT code, r²SCAN DFPT Γ-point phonons, permittivity and Born charges with their ground state (18 atoms, 72 k-points, further k-points of its own for the field's response): 49 s on 16 vCPUs (AMD EPYC).", "pydefect, finite-size charge corrections, 10 runs: 2 to 4 s each on 4 vCPUs (AMD EPYC), summing to 26 s.", "Its runs, timed or not, include those on the perfect crystal, and the semilocal search for the defect's structures."]}}